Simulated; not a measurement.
{"formula": "NbSe2ICl", "space_group": "P-1", "property": "one free layer's structure and bands, and the energy to peel it off the crystal", "method": {"name": "r²SCAN+rVV10, with HSE06 for the gap that is marked so", "program": "dft", "known_error": "In our tests its exfoliation energies lay within the wide scatter of measurements for three crystals and 35% under the one measurement for a fourth, the gaps of 11 monolayers were on average a fifth narrower than tunnelling spectra give on a substrate (which itself narrows them), and the ionisation energies of three dichalcogenides were within 0.15 eV of the usual values on a substrate, so that with the narrow gaps their affinities came out 0.4 to 0.6 eV too large, while wide-gap BN's ionisation energy was 1.5 eV too small. Those tests were all without HSE06."}, "notes": ["Here k is in the reciprocal vectors of the layer's cell.", "The layer's other figures leave out spin–orbit coupling.", "The shortest contact between the crystal's layers is Se–Cl.", "The layer was relaxed with about 14 Å of vacuum between its images, keeping its symmetry, and wasn't tested for distortions or unstable vibrations. Its cell is converged to about 0.3% by its stress, with any steps made between relaxations in fixed cells.", "The space group and the ground state are the bulk crystal's, as are the sizes of the errors in the later notes, though their warnings about the method hold for the layer too.", "The remaining notes are on the crystal's structure and ground state.", "The gap in r²SCAN+rVV10 is typically 20 to 30% too narrow, by our tests."], "caution": "Some of these results are doubtful; see the notes after them.", "values": {"exfoliation_energy_meV_per_Å2": 15.8, "exfoliation_energy_meV_per_atom": 63, "exfoliation_energy_from_a_better_stacking_meV_per_Å2": 16.0, "layer_band_gap_eV": 1.3, "layer_gap_is_direct": null, "layer_least_direct_gap_eV": 1.4, "layer_least_direct_gap_at": "k = (0.5, 0)", "layer_band_gap_hse06_eV": 1.94, "layer_band_gap_with_spin_orbit_eV": 1.28, "layer_ionisation_energy_eV": 5.41, "layer_electron_affinity_eV": 4.12, "layer_magnetic_order": "none", "layer_thickness_between_outermost_nuclei_Å": 4.36, "layer_strain_when_freed_percent": {"least": -0.4, "greatest": 0.1}, "layer_spacing_in_the_crystal_Å": 6.7, "shortest_contact_between_layers_Å": 3.6}, "structure": {"free_layer": {"layer_group_in_its_standard_setting": "p-1", "cell": {"a": 6.603, "b": 6.79, "gamma": 117.3}, "columns": ["element", "x", "y", "height_Å"], "atoms": [["Nb", 0.2489, 0.8878, -0.003], ["Nb", 0.7511, 0.1123, 0.003], ["Se", 0.5034, 0.9836, -2.179], ["Se", 0.498, 0.7075, -0.849], ["Se", 0.502, 0.2925, 0.849], ["Se", 0.4966, 0.0164, 2.179], ["I", 0.9122, 0.5169, -1.709], ["I", 0.0878, 0.4831, 1.709], ["Cl", 0.0771, 0.0932, -1.425], ["Cl", 0.9229, 0.9068, 1.425]], "relaxed_in": "r²SCAN+rVV10"}, "bulk_crystal": {"cell": {"a": 6.619, "b": 6.78, "c": 7.32, "alpha": 72.36, "beta": 68.05, "gamma": 62.85}, "sites": [["Nb", "2i", 0.2499, 0.1119, 0], ["Se", "2i", 0.3947, 0.9556, 0.3249], ["Se", "2i", 0.4565, 0.2689, 0.129], ["I", "2i", 0.1693, 0.5634, 0.744], ["Cl", "2i", 0.0104, 0.8653, 0.2097]], "relaxed_in": "r²SCAN+rVV10", "starting_structure": "a calculated one, made by putting other elements into a structure from the Materials Project or the Crystallography Open Database and relaxing it with the learned potential PET-OMat"}}, "ground_state": {"method": "r²SCAN+rVV10", "program": "dft", "energy_above_hull_meV_per_atom": 5, "magnetic_order": "none"}, "notes_on_the_results": {"notes": ["By an estimate from runs of rigid layers, the crystal would gain 0.3 meV/Å² by sliding its layers to another stacking.", "The layer's gap comes out indirect, with its valence top at k = (0, 0.5) and its conduction bottom at k = (0.5, 0), but by under 0.1 eV, too little for the method to settle.", "In HSE06, by the DFT code, at the same positions and without spin–orbit coupling, the layer's gap is 1.94 eV, indirect by 0.13 eV. The crystal's gap in HSE06 is 1.79 eV.", "In the DFT code's r²SCAN+rVV10, the layer's gap is 1.28 eV with spin–orbit coupling and 1.30 eV without."]}, "run_times": {"this_property": ["r²SCAN+rVV10 single point, 11 runs (10 atoms): from 9 s (4×4×4 k-mesh) to 18 s (16 k-points, cell with vacuum) on 4 vCPUs, summing to 2.8 min.", "r²SCAN+rVV10 relaxation in a fixed cell, 5 runs (10 atoms, 16 k-points, cell with vacuum): from 8 s (5 steps) to 16 s (6 steps) on 16 vCPUs, summing to 57 s.", "r²SCAN+rVV10 single point with band energies, 4 runs (10 atoms, 16 k-points, cell with vacuum): from 12 s (bands at 67 k-points) to 30 s (bands at 84 k-points) on 16 vCPUs, summing to 71 s.", "HSE06 single point with band energies, 2 runs (10 atoms, bands at 2 k-points): 13 s (12 k-points, cell with vacuum) and 18 s (4×4×4 k-mesh) on 32 vCPUs (Intel Xeon).", "r²SCAN+rVV10+SOC single point with band energies (10 atoms, 9 k-points, bands at 14 k-points, cell with vacuum): 13 s on 16 vCPUs (AMD EPYC).", "Together these used 65 vCPU-minutes."]}}